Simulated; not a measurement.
{"formula": "LaAuIn", "space_group": "P-62m", "property": "surface energy and work function", "of": {"face": "(1 0 -1 0)", "termination": "La, with Au at 0.55 Å beneath it as cut"}, "method": {"name": "r²SCAN on a slab", "program": "dft", "known_error": "In our r²SCAN tests, work functions were 0.2 eV too low on average and up to 0.7 (37 faces of 16 crystals), and five elements' mean surface energies within 21% of measurement; compounds' are untested."}, "notes": ["The surface stress is rough: in our test on one face of a metal, it went from 0.8 to 1.9 N/m with the mesh and the thickness.", "The cut breaks 11.9 La–Au (3.19 Å), 11.9 La–In (3.43 Å) and 5.9 Au–In (3.02 Å) bonds per nm², for the two new faces together.", "The slab is bare and stoichiometric. A learned potential (PET-OMat) chose its cut and starting positions, from which r²SCAN relaxed it. A reconstruction may have been missed, and no other thickness was tried.", "The values leave out spin–orbit coupling."], "caution": "The crystal's structure or ground state is in some doubt; see the notes after the results.", "structure": {"cell": {"a": 7.835, "c": 4.305}, "sites": [["La", "3f", 0.4143, 0, 0], ["Au", "1a", 0, 0, 0], ["Au", "2d", "1/3", "2/3", 0.5], ["In", "3g", 0.7546, 0, 0.5]], "relaxed_in": "r²SCAN", "starting_structure": "a measured one from the Crystallography Open Database", "slab": {"atoms": 18, "thickness_A": 13.6, "surface_cell": {"a": 4.31, "b": 7.83, "gamma": 90.0}}}, "values": {"surface_energy_J_per_m2": 1.09, "work_function_eV": 2.99, "tensile_surface_stress_averaged_over_directions_N_per_m": 0.9, "outer_atoms_move_out_from_slab_middle_A": {"La": -0.23}}, "ground_state": {"method": "r²SCAN", "program": "dft", "energy_above_hull_meV_per_atom": 0, "magnetic_order": "none"}, "notes_on_the_results": {"notes": ["The remaining notes are on the crystal's structure and ground state.", "Learned potentials relaxed some other structures of this formula and put them higher, and DFT didn't calculate them, so one may still be lower."]}, "run_times": {"this_property": ["The learned potential PET-OMat, first guess at the structure, which DFT may not use (9 atoms): 14 s on 4 vCPUs (AMD EPYC).", "The learned potential PET-OMat, screening and relaxations of candidate slabs, 3 runs (at most 112 atoms): from 24 s (1 face) to 1.9 min (11 faces) on 16 vCPUs (AMD EPYC), summing to 3.0 min.", "r²SCAN relaxation in a fixed cell, 4 runs (cell with vacuum): from 37 s (27 atoms, 25 k-points, 4 steps) to 8.7 min (72 atoms, 15 k-points, 6 steps) on 16 vCPUs (AMD EPYC), summing to 12 min.", "r²SCAN single point, 5 runs: from 33 s (27 atoms, 49 k-points, cell with vacuum) to 8.7 min (72 atoms, 28 k-points, cell with vacuum) on 16 vCPUs (AMD EPYC), summing to 14 min.", "r²SCAN single point, 3 runs (9 atoms): from 47 s (784 k-points) to 2.2 min (1,127 k-points) on 4 vCPUs (AMD EPYC), summing to 5.2 min.", "Together these used 8.1 vCPU-hours.", "These runs were for 4 cuts of its faces together."]}}